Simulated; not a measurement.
{"material": "TiAl on CdTe(110)", "family": "semiconductors under one contact", "design": {"semiconductor": "CdTe", "face": "(110)", "contact": "TiAl"}, "name": "TiAl on CdTe(110)", "semiconductor": "CdTe", "semiconductor_face": "(110)", "contact": "TiAl", "contact_structure": "L1₀", "contact_space_group": "P4/mmm", "spin": "none, so any magnetic order is left out", "terminating_element": null, "segregated_element": null, "method": "Periodic cells of alternating semiconductor and contact, each with two interfaces and its own orientation of the contact, which takes the strain. The learned potential PET-MAD chose each cell's endings and arrangement. Our DFT code then relaxed all but the semiconductor's middle in r²SCAN (PAW, 480 eV). A barrier joins r²SCAN's Fermi level to the bulk's HSE06 band edges through the electrostatic potential in that middle, with spin–orbit coupling in the valence edge. It and the interface energy are means of the cell's two interfaces. The interface energy is against the bulk semiconductor and the strained contact, whose strain energy is the learned potential's, at the chemical potentials given, which are in the middle of any range that is left free, and against the pure element for any added atoms. That with no reservoir has each cell at the potentials that favour it least, of those that the two crystals allow. A relaxation has settled once its forces are under 0.12 eV/Å and the next step promises under 0.03 eV, or once they are under 0.35 eV/Å and two steps have gained under 0.03 eV.", "check_against_measurements": {"summary": "The calculated electron barriers were compared with 84 published values, for cleanly laid metals and a few silicides on 16 semiconductors, and their difference between two semiconductors under one contact was 0.42 eV off (root mean square), or 0.38 eV without two partly finished cases. Diamond, SiC, GaN and ZnO were then set aside, as their barriers had been 0.6 to 1.2 eV off in separate checks of changing the contact, and on the other eleven it was 0.30 eV off, against 0.58 eV for predicting none, with barriers that were 0.16 eV too low on average, and nearly 0.4 eV on ZnS, ZnTe and CdTe. The difference between two contacts on one III–V crystal was worse than predicting none, and so was that between two nitrides or other such compounds on Si or Ge. On Ge, counting a later comparison, six of the seven contacts that were calculated under 0.35 eV measure 0.49 to 0.60. The ordered alloys, InAs, GaSb, AlSb, AlP, BP, BAs, BeTe, CdSe, the polar faces of CdS, compound contacts on any of these but Si and Ge, hole barriers, interface energies and the effect of changing the face are unchecked.", "properties": {"electron barrier": {"bar": "missed, with an error in a change of 0.42 eV, against a bar of 0.40 and 1.50 for predicting no change, once two partly finished cases are counted", "least_change_taken_as_resolved": "0.45 eV"}}, "failed": {"a barrier's change between two contacts on one III–V crystal": "an error in a change of 0.22 eV, against a bar of 0.40 and 0.17 for predicting no change", "a barrier's change between two nitrides or other such compounds on Si or Ge": "an error in a change of 0.36 eV, against a bar of 0.40 and 0.26 for predicting no change"}}, "notes": ["every interface is clean and at 0 K; the search lets the outer 3 to 4 Å of each crystal mix, which for a reactive metal can take up most or all of the contact, as that may be only 11 Å thick", "the search is short and can miss the lowest arrangement, and the barriers have no image lowering or band bending", "the k-mesh is shifted to leave out the zone's centre, so states at a band's very edge aren't sampled; a negative barrier means that the Fermi level lies in the band, and its size is rough", "VASP supplied the band edges' small steps from the k-mesh to the true extrema, and the spin–orbit shift"], "caution": "Some of these results are doubtful; see the notes after them.", "electron_barrier_eV": -0.03, "hole_barrier_eV": 1.27, "hse06_band_gap_eV": 1.24, "interface_energy_J_per_m2": 0.85, "interface_energy_with_no_reservoir_J_per_m2": 1.35, "values_are": "means over the cells", "cells_without_a_result": 0, "barrier_standard_error_eV": 0.12, "barrier_standard_error_is": "from these cells' scatter", "chemical_potentials_against_the_elements_eV": {"Cd": -0.57, "Te": -0.57, "Ti": -0.45, "Al": -0.45}, "cells": [{"contact_face": "(100)", "contact_strains_percent": [-1.2, -4.7], "area_angstrom2": 91.3, "formula": "Al42Cd28Te37Ti42", "electron_barrier_eV": -0.14, "hole_barrier_eV": 1.39, "interface_energy_J_per_m2": 0.59, "rough_electron_barriers_at_the_semiconductors_upper_and_lower_faces_from_the_field_in_its_middle_eV": [-0.03, -0.26], "k_mesh": [4, 2, 1], "largest_force_eV_per_angstrom": 0.053, "relaxation_settled": true, "thickest_mixed_layer_angstrom": 0.0, "contact_atoms": 84, "contact_atoms_over_3.6_angstrom_from_the_semiconductors": 60, "structure_from_the_learned_potential": {"lattice_angstrom": [[4.639, 6.561, 0.0], [-9.278, 6.561, 0.0], [-3.092, 3.458, 41.63]], "species": ["Al", "Al", "Al", "Al", "Al", "Al", "Ti", "Ti", "Ti", "Ti", "Ti", "Ti", "Al", "Al", "Al", "Al", "Al", "Al", "Ti", "Ti", "Ti", "Ti", "Ti", "Ti", "Te", "Te", "Te", "Te", "Te", "Cd", "Te", "Te", "Te", "Cd", "Cd", "Cd", "Te", "Te", "Te", "Cd", "Cd", "Cd", "Te", "Te", "Te", "Cd", "Cd", "Cd", "Te", "Te", "Te", "Cd", "Cd", "Cd", "Te", "Te", "Te", "Cd", "Cd", "Cd", "Te", "Te", "Te", "Cd", "Cd", "Cd", "Te", "Te", "Te", "Cd", "Cd", "Cd", "Te", "Te", "Te", "Cd", "Cd", "Cd", "Cd", "Cd", "Cd", "Te", "Te", "Te", "Te", "Te", "Te", "Te", "Te", "Ti", "Ti", "Ti", "Ti", "Ti", "Ti", "Al", "Al", "Al", "Al", "Al", "Al", "Ti", "Ti", "Ti", "Ti", "Ti", "Ti", "Al", "Al", "Al", "Al", "Al", "Al", "Ti", "Al", "Ti", "Al", "Ti", "Al", "Ti", "Al", "Ti", "Al", "Ti", "Al", "Ti", "Al", "Ti", "Al", "Ti", "Al", "Ti", "Al", "Ti", "Al", "Ti", "Al", "Ti", "Al", "Ti", "Al", "Ti", "Al", "Ti", "Al", "Ti", "Al", "Ti", "Al"], "cartesian_positions_angstrom": [[1.548, 2.461, -16.633], [-2.318, 10.115, -16.614], [0.77, 7.93, -16.608], [3.867, 5.742, -16.615], [-1.53, 4.636, -16.594], [-4.649, 6.843, -16.594], [-7.355, 6.282, -16.556], [-5.018, 9.58, -16.553], [1.177, 5.201, -16.546], [-1.162, 1.898, -16.542], [-1.942, 7.377, -16.529], [-4.245, 4.107, -16.529], [-0.781, 9.026, -14.63], [-3.874, 11.22, -14.627], [-6.224, 7.957, -14.626], [2.333, 6.823, -14.61], [-3.084, 5.735, -14.607], [0.053, 3.523, -14.598], [0.404, 0.833, -14.533], [2.702, 4.077, -14.533], [-0.374, 6.256, -14.5], [-5.809, 5.229, -14.5], [-2.67, 3.0, -14.482], [-3.512, 8.476, -14.479], [0.744, 7.94, -12.61], [-2.332, 10.139, -12.606], [-1.479, 4.604, -12.542], [3.883, 5.745, -12.535], [-4.637, 6.822, -12.532], [-7.509, 8.962, -12.226], [-7.028, 8.288, -9.442], [-2.305, 1.874, -9.378], [-2.257, 8.325, -9.42], [-4.576, 6.892, -9.003], [-0.12, 0.337, -8.775], [0.059, 6.996, -8.704], [-4.675, 4.946, -6.998], [-4.615, 11.407, -6.934], [0.0, 4.881, -6.924], [-2.282, 9.745, -7.005], [-6.964, 9.832, -6.964], [-2.358, 3.277, -6.945], [-2.32, 8.201, -4.639], [-6.959, 8.201, -4.639], [-2.32, 1.64, -4.639], [-4.639, 6.561, -4.639], [-9.278, 6.561, -4.639], [0.0, 6.561, -4.639], [-4.639, 4.92, -2.32], [-4.639, 11.481, -2.32], [0.0, 4.92, -2.32], [-2.32, 9.841, -2.32], [-6.959, 9.841, -2.32], [-2.32, 3.28, -2.32], [-2.32, 8.201, 0.0], [-6.959, 8.201, 0.0], [-2.32, 1.64, 0.0], [-4.639, 6.561, 0.0], [-9.278, 6.561, 0.0], [0.0, 6.561, 0.0], [-4.639, 4.92, 2.32], [-4.639, 11.481, 2.32], [0.0, 4.92, 2.32], [-2.32, 9.841, 2.32], [-6.959, 9.841, 2.32], [-2.32, 3.28, 2.32], [-2.32, 8.201, 4.639], [-6.959, 8.201, 4.639], [-2.32, 1.64, 4.639], [-4.639, 6.561, 4.639], [-9.278, 6.561, 4.639], [0.0, 6.561, 4.639], [-4.64, 4.88, 6.918], [-4.641, 11.423, 6.912], [0.006, 4.892, 6.932], [-2.315, 9.778, 7.038], [-6.966, 9.778, 7.033], [-2.312, 3.241, 7.011], [-4.618, 7.04, 8.666], [0.0, 0.445, 8.679], [0.002, 7.042, 8.702], [-6.956, 8.319, 9.448], [-2.304, 1.8, 9.436], [-2.311, 8.358, 9.476], [3.98, 6.941, 12.841], [0.665, 9.275, 12.845], [-1.539, 5.918, 12.847], [1.539, 3.738, 12.861], [-4.642, 8.108, 12.88], [-2.742, 4.292, 14.76], [2.736, 5.366, 14.764], [-0.411, 7.588, 14.765], [0.4, 2.07, 14.768], [-3.474, 9.767, 14.822], [-5.815, 6.449, 14.827], [2.311, 8.11, 14.86], [-0.004, 4.829, 14.89], [-3.114, 7.028, 14.907], [-6.18, 9.191, 14.91], [-0.837, 10.334, 14.913], [-3.812, 12.442, 14.915], [-1.174, 3.176, 16.803], [1.164, 6.48, 16.804], [-4.247, 5.392, 16.842], [-5.038, 10.821, 16.844], [-1.953, 8.639, 16.844], [-7.334, 7.575, 16.846], [0.753, 9.212, 16.87], [3.876, 7.004, 16.87], [-1.543, 5.916, 16.89], [-4.644, 8.108, 16.903], [1.533, 3.741, 16.893], [-2.323, 11.388, 16.93], [0.378, 2.092, 18.916], [-3.871, 12.483, 18.912], [2.703, 5.379, 18.916], [-6.194, 9.204, 18.917], [-2.707, 4.274, 18.914], [2.317, 8.108, 18.895], [-0.383, 7.56, 18.915], [-0.003, 4.827, 18.895], [-5.801, 6.469, 18.939], [-0.775, 10.293, 18.911], [-3.484, 9.746, 18.939], [-3.092, 7.011, 18.915], [-1.159, 3.185, 20.953], [3.864, 7.014, 20.958], [1.161, 6.466, 20.953], [1.544, 3.734, 20.956], [-4.252, 5.372, 20.958], [0.774, 9.199, 20.953], [-1.932, 8.653, 20.959], [-1.545, 5.919, 20.952], [-7.348, 7.562, 20.962], [-2.322, 11.389, 20.966], [-5.029, 10.841, 20.962], [-4.642, 8.108, 20.966], [-2.707, 4.278, 22.984], [2.322, 8.105, 23.003], [-0.383, 7.561, 22.984], [0.0, 4.827, 23.004], [-5.797, 6.469, 22.999], [-0.776, 10.296, 23.007], [-3.481, 9.744, 23.0], [-3.092, 7.013, 23.009], [0.391, 2.095, 22.994], [-3.866, 12.481, 23.018], [2.705, 5.369, 22.994], [-6.186, 9.2, 23.02]]}, "structure_relaxed_in_r2scan": {"lattice_angstrom": [[4.639, 6.561, 0.0], [-9.278, 6.561, 0.0], [-3.097, 3.458, 41.593]], "species": ["Al", "Al", "Al", "Al", "Al", "Al", "Ti", "Ti", "Ti", "Ti", "Ti", "Ti", "Al", "Al", "Al", "Al", "Al", "Al", "Ti", "Ti", "Ti", "Ti", "Ti", "Ti", "Te", "Te", "Te", "Te", "Te", "Cd", "Te", "Te", "Te", "Cd", "Cd", "Cd", "Te", "Te", "Te", "Cd", "Cd", "Cd", "Te", "Te", "Te", "Cd", "Cd", "Cd", "Te", "Te", "Te", "Cd", "Cd", "Cd", "Te", "Te", "Te", "Cd", "Cd", "Cd", "Te", "Te", "Te", "Cd", "Cd", "Cd", "Te", "Te", "Te", "Cd", "Cd", "Cd", "Te", "Te", "Te", "Cd", "Cd", "Cd", "Cd", "Cd", "Cd", "Te", "Te", "Te", "Te", "Te", "Te", "Te", "Te", "Ti", "Ti", "Ti", "Ti", "Ti", "Ti", "Al", "Al", "Al", "Al", "Al", "Al", "Ti", "Ti", "Ti", "Ti", "Ti", "Ti", "Al", "Al", "Al", "Al", "Al", "Al", "Ti", "Al", "Ti", "Al", "Ti", "Al", "Ti", "Al", "Ti", "Al", "Ti", "Al", "Ti", "Al", "Ti", "Al", "Ti", "Al", "Ti", "Al", "Ti", "Al", "Ti", "Al", "Ti", "Al", "Ti", "Al", "Ti", "Al", "Ti", "Al", "Ti", "Al", "Ti", "Al"], "cartesian_positions_angstrom": [[1.549, 2.464, -16.608], [-2.31, 10.111, -16.597], [0.766, 7.934, -16.593], [3.869, 5.742, -16.588], [-1.527, 4.636, -16.584], [-4.649, 6.846, -16.579], [-7.354, 6.266, -16.558], [-5.001, 9.588, -16.552], [1.174, 5.22, -16.549], [-1.178, 1.898, -16.546], [-1.943, 7.367, -16.529], [-4.235, 4.115, -16.531], [-0.786, 9.03, -14.627], [-3.874, 11.224, -14.622], [-6.203, 7.943, -14.64], [2.338, 6.822, -14.608], [-3.086, 5.739, -14.587], [0.038, 3.532, -14.624], [0.417, 0.858, -14.556], [2.688, 4.063, -14.556], [-0.384, 6.262, -14.522], [-5.797, 5.224, -14.528], [-2.682, 3.01, -14.508], [-3.504, 8.474, -14.505], [0.741, 7.93, -12.633], [-2.328, 10.153, -12.623], [-1.461, 4.588, -12.563], [3.881, 5.755, -12.536], [-4.662, 6.835, -12.542], [-7.593, 8.996, -12.288], [-7.018, 8.29, -9.44], [-2.291, 1.848, -9.362], [-2.253, 8.301, -9.411], [-4.592, 6.869, -9.046], [-0.083, 0.321, -8.802], [0.067, 6.993, -8.7], [-4.669, 4.941, -6.983], [-4.622, 11.407, -6.925], [0.006, 4.876, -6.907], [-2.284, 9.749, -7.026], [-6.967, 9.8, -7.004], [-2.356, 3.276, -6.964], [-2.32, 8.201, -4.639], [-6.959, 8.201, -4.639], [-2.32, 1.64, -4.639], [-4.639, 6.561, -4.639], [-9.278, 6.561, -4.639], [0.0, 6.561, -4.639], [-4.639, 4.92, -2.32], [-4.639, 11.481, -2.32], [0.0, 4.92, -2.32], [-2.32, 9.841, -2.32], [-6.959, 9.841, -2.32], [-2.32, 3.28, -2.32], [-2.32, 8.201, 0.0], [-6.959, 8.201, 0.0], [-2.32, 1.64, 0.0], [-4.639, 6.561, 0.0], [-9.278, 6.561, 0.0], [0.0, 6.561, 0.0], [-4.639, 4.92, 2.32], [-4.639, 11.481, 2.32], [0.0, 4.92, 2.32], [-2.32, 9.841, 2.32], [-6.959, 9.841, 2.32], [-2.32, 3.28, 2.32], [-2.32, 8.201, 4.639], [-6.959, 8.201, 4.639], [-2.32, 1.64, 4.639], [-4.639, 6.561, 4.639], [-9.278, 6.561, 4.639], [0.0, 6.561, 4.639], [-4.634, 4.878, 6.912], [-4.643, 11.419, 6.904], [0.003, 4.885, 6.924], [-2.314, 9.777, 7.04], [-6.968, 9.768, 7.045], [-2.314, 3.225, 7.026], [-4.611, 7.023, 8.687], [0.005, 0.423, 8.7], [0.0, 7.022, 8.715], [-6.952, 8.306, 9.441], [-2.302, 1.776, 9.426], [-2.308, 8.361, 9.465], [4.003, 6.92, 12.864], [0.639, 9.291, 12.88], [-1.554, 5.924, 12.892], [1.539, 3.742, 12.899], [-4.647, 8.109, 12.931], [-2.737, 4.286, 14.809], [2.73, 5.377, 14.806], [-0.404, 7.586, 14.81], [0.391, 2.071, 14.803], [-3.468, 9.774, 14.846], [-5.821, 6.445, 14.849], [2.312, 8.111, 14.858], [-0.003, 4.829, 14.907], [-3.099, 7.017, 14.931], [-6.194, 9.204, 14.929], [-0.835, 10.336, 14.937], [-3.813, 12.443, 14.936], [-1.181, 3.161, 16.814], [1.176, 6.494, 16.815], [-4.246, 5.396, 16.852], [-5.044, 10.821, 16.849], [-1.954, 8.639, 16.852], [-7.335, 7.583, 16.849], [0.748, 9.217, 16.877], [3.884, 7.001, 16.874], [-1.536, 5.912, 16.892], [-4.645, 8.11, 16.909], [1.528, 3.745, 16.895], [-2.323, 11.389, 16.937], [0.378, 2.094, 18.909], [-3.87, 12.483, 18.92], [2.702, 5.379, 18.909], [-6.196, 9.207, 18.916], [-2.704, 4.279, 18.91], [2.317, 8.108, 18.901], [-0.386, 7.558, 18.91], [-0.002, 4.827, 18.896], [-5.803, 6.468, 18.932], [-0.776, 10.295, 18.916], [-3.483, 9.75, 18.932], [-3.09, 7.011, 18.915], [-1.162, 3.188, 20.955], [3.863, 7.015, 20.948], [1.158, 6.468, 20.953], [1.54, 3.737, 20.949], [-4.25, 5.375, 20.952], [0.774, 9.199, 20.95], [-1.934, 8.65, 20.953], [-1.542, 5.916, 20.942], [-7.35, 7.563, 20.951], [-2.325, 11.39, 20.959], [-5.031, 10.843, 20.95], [-4.642, 8.108, 20.953], [-2.709, 4.282, 22.981], [2.321, 8.105, 22.984], [-0.388, 7.561, 22.981], [-0.002, 4.828, 22.985], [-5.8, 6.464, 22.987], [-0.777, 10.296, 22.988], [-3.48, 9.749, 22.987], [-3.093, 7.013, 22.991], [0.387, 2.097, 22.988], [-3.87, 12.482, 22.998], [2.702, 5.371, 22.987], [-6.187, 9.201, 22.992]]}}, {"contact_face": "(110)", "contact_strains_percent": [1.1, -1.2], "area_angstrom2": 91.3, "formula": "Al37Cd33Te38Ti39", "electron_barrier_eV": -0.23, "hole_barrier_eV": 1.48, "interface_energy_J_per_m2": 1.03, "rough_electron_barriers_at_the_semiconductors_upper_and_lower_faces_from_the_field_in_its_middle_eV": [0.12, -0.59], "depth_of_the_deepest_atom_whose_bonding_differs_from_the_bulks_angstrom": 5.1, "k_mesh": [4, 2, 1], "largest_force_eV_per_angstrom": 0.098, "relaxation_settled": true, "thickest_mixed_layer_angstrom": 0.0, "contact_atoms": 76, "contact_atoms_over_3.6_angstrom_from_the_semiconductors": 49, "structure_from_the_learned_potential": {"lattice_angstrom": [[4.639, 6.561, 0.0], [-9.278, 6.561, 0.0], [1.831, 1.1, 41.257]], "species": ["Ti", "Ti", "Ti", "Ti", "Ti", "Ti", "Ti", "Ti", "Al", "Al", "Al", "Al", "Al", "Al", "Al", "Al", "Ti", "Ti", "Ti", "Ti", "Ti", "Ti", "Ti", "Ti", "Te", "Te", "Cd", "Te", "Te", "Te", "Cd", "Te", "Cd", "Te", "Cd", "Te", "Te", "Te", "Cd", "Cd", "Cd", "Te", "Te", "Te", "Cd", "Cd", "Cd", "Te", "Te", "Te", "Cd", "Cd", "Cd", "Te", "Te", "Te", "Cd", "Cd", "Cd", "Te", "Te", "Te", "Cd", "Cd", "Cd", "Te", "Te", "Te", "Cd", "Cd", "Cd", "Te", "Te", "Te", "Cd", "Cd", "Cd", "Cd", "Cd", "Te", "Cd", "Te", "Te", "Cd", "Cd", "Te", "Te", "Te", "Cd", "Cd", "Te", "Cd", "Te", "Al", "Te", "Te", "Al", "Al", "Al", "Ti", "Ti", "Ti", "Ti", "Al", "Ti", "Ti", "Ti", "Al", "Al", "Al", "Al", "Al", "Al", "Al", "Al", "Ti", "Ti", "Ti", "Ti", "Ti", "Ti", "Ti", "Ti", "Al", "Al", "Al", "Al", "Al", "Al", "Al", "Al", "Ti", "Ti", "Ti", "Ti", "Ti", "Ti", "Ti", "Ti", "Al", "Al", "Al", "Al", "Al", "Al", "Al", "Al"], "cartesian_positions_angstrom": [[-5.287, 9.756, -16.504], [-7.586, 6.486, -16.465], [-0.576, 6.438, -16.41], [-2.908, 3.164, -16.39], [-0.595, 1.57, -16.422], [1.697, 4.791, -16.42], [-5.228, 4.823, -16.279], [-2.929, 8.094, -16.188], [-2.958, 10.599, -15.181], [-5.333, 7.329, -15.142], [-5.211, 12.191, -15.129], [1.704, 7.275, -15.083], [-2.878, 5.618, -15.066], [-0.556, 8.876, -15.036], [-0.6, 4.01, -15.001], [-7.556, 8.897, -14.977], [-4.961, 9.622, -13.743], [-7.299, 6.192, -13.656], [-3.109, 3.401, -13.569], [-0.586, 1.378, -13.574], [1.855, 4.873, -13.573], [-0.977, 6.629, -13.497], [-3.899, 6.983, -12.951], [-2.256, 9.284, -12.949], [1.501, 7.436, -12.336], [-0.578, 3.958, -12.169], [-7.116, 8.67, -12.155], [-4.814, 11.922, -12.018], [-5.236, 4.753, -12.012], [-2.224, 7.531, -10.76], [-4.824, 6.348, -9.6], [-6.995, 8.148, -9.33], [4.498, 6.634, -9.32], [-2.35, 1.821, -9.194], [0.058, 6.729, -9.161], [-4.55, 5.034, -7.086], [-4.71, 11.495, -7.031], [-0.005, 4.944, -7.011], [-2.29, 10.261, -6.506], [-6.982, 9.774, -6.977], [-2.295, 3.289, -6.862], [-2.32, 8.201, -4.639], [-6.959, 8.201, -4.639], [-2.32, 1.64, -4.639], [-4.639, 6.561, -4.639], [-9.278, 6.561, -4.639], [0.0, 6.561, -4.639], [-4.639, 4.92, -2.32], [-4.639, 11.481, -2.32], [0.0, 4.92, -2.32], [-2.32, 9.841, -2.32], [-6.959, 9.841, -2.32], [-2.32, 3.28, -2.32], [-2.32, 8.201, 0.0], [-6.959, 8.201, 0.0], [-2.32, 1.64, 0.0], [-4.639, 6.561, 0.0], [-9.278, 6.561, 0.0], [0.0, 6.561, 0.0], [-4.639, 4.92, 2.32], [-4.639, 11.481, 2.32], [0.0, 4.92, 2.32], [-2.32, 9.841, 2.32], [-6.959, 9.841, 2.32], [-2.32, 3.28, 2.32], [-2.32, 8.201, 4.639], [-6.959, 8.201, 4.639], [-2.32, 1.64, 4.639], [-4.639, 6.561, 4.639], [-9.278, 6.561, 4.639], [0.0, 6.561, 4.639], [-4.653, 4.844, 6.896], [-4.62, 11.48, 6.939], [-0.004, 4.972, 7.018], [-2.339, 9.782, 7.008], [-6.974, 9.91, 6.879], [-2.288, 3.272, 6.953], [0.054, 0.122, 9.143], [-4.626, 6.484, 9.172], [-6.888, 8.228, 9.164], [0.043, 6.549, 9.403], [-2.298, 1.693, 9.343], [-2.321, 8.125, 9.352], [-2.317, 3.76, 11.285], [2.316, 3.54, 11.234], [-4.516, 11.47, 11.37], [-4.911, 4.821, 11.458], [0.083, 5.068, 11.846], [-2.993, 9.066, 11.972], [-4.482, 6.828, 13.355], [-7.025, 8.383, 13.704], [-3.848, 12.172, 14.003], [-3.629, 3.505, 14.766], [-3.273, 8.724, 14.812], [-0.992, 1.646, 14.88], [-1.059, 6.801, 14.886], [-5.641, 10.195, 15.056], [-5.904, 5.022, 15.113], [1.242, 5.086, 15.108], [-5.657, 7.555, 16.24], [1.231, 2.657, 16.307], [-1.22, 4.27, 16.35], [1.231, 7.634, 16.37], [-3.493, 5.992, 16.33], [3.48, 5.921, 16.388], [-3.408, 10.822, 16.435], [-1.09, 9.194, 16.464], [-8.028, 6.753, 17.722], [-5.765, 10.007, 17.757], [1.189, 5.103, 17.8], [-3.428, 8.396, 17.783], [-5.769, 5.121, 17.807], [-1.095, 1.831, 17.858], [-1.08, 6.731, 17.882], [-3.426, 3.46, 17.896], [1.224, 7.553, 19.217], [-1.099, 4.284, 19.218], [-1.102, 9.195, 19.21], [-3.408, 5.923, 19.107], [-3.439, 10.84, 19.209], [-5.744, 7.585, 19.164], [3.546, 5.932, 19.187], [1.206, 2.637, 19.18], [1.213, 5.102, 20.607], [-1.104, 1.828, 20.619], [-1.112, 6.74, 20.642], [-3.423, 3.474, 20.638], [-3.417, 8.36, 20.599], [-5.72, 5.11, 20.597], [-5.754, 10.022, 20.584], [-8.056, 6.753, 20.572], [1.222, 7.561, 22.028], [-1.098, 4.279, 22.041], [-1.1, 9.206, 22.056], [-3.415, 5.918, 22.048], [-3.424, 10.845, 21.973], [-5.744, 7.569, 21.979], [3.54, 5.916, 21.995], [1.22, 2.649, 22.003], [1.217, 5.107, 23.423], [-1.094, 1.814, 23.416], [-1.108, 6.757, 23.467], [-3.44, 3.466, 23.481], [-3.398, 8.366, 23.421], [-5.721, 5.091, 23.413], [-5.747, 10.021, 23.395], [-8.066, 6.755, 23.386]]}, "structure_relaxed_in_r2scan": {"lattice_angstrom": [[4.639, 6.561, 0.0], [-9.278, 6.561, 0.0], [1.828, 1.107, 41.221]], "species": ["Ti", "Ti", "Ti", "Ti", "Ti", "Ti", "Ti", "Ti", "Al", "Al", "Al", "Al", "Al", "Al", "Al", "Al", "Ti", "Ti", "Ti", "Ti", "Ti", "Ti", "Ti", "Ti", "Te", "Te", "Cd", "Te", "Te", "Te", "Cd", "Te", "Cd", "Te", "Cd", "Te", "Te", "Te", "Cd", "Cd", "Cd", "Te", "Te", "Te", "Cd", "Cd", "Cd", "Te", "Te", "Te", "Cd", "Cd", "Cd", "Te", "Te", "Te", "Cd", "Cd", "Cd", "Te", "Te", "Te", "Cd", "Cd", "Cd", "Te", "Te", "Te", "Cd", "Cd", "Cd", "Te", "Te", "Te", "Cd", "Cd", "Cd", "Cd", "Cd", "Te", "Cd", "Te", "Te", "Cd", "Cd", "Te", "Te", "Te", "Cd", "Cd", "Te", "Cd", "Te", "Al", "Te", "Te", "Al", "Al", "Al", "Ti", "Ti", "Ti", "Ti", "Al", "Ti", "Ti", "Ti", "Al", "Al", "Al", "Al", "Al", "Al", "Al", "Al", "Ti", "Ti", "Ti", "Ti", "Ti", "Ti", "Ti", "Ti", "Al", "Al", "Al", "Al", "Al", "Al", "Al", "Al", "Ti", "Ti", "Ti", "Ti", "Ti", "Ti", "Ti", "Ti", "Al", "Al", "Al", "Al", "Al", "Al", "Al", "Al"], "cartesian_positions_angstrom": [[-5.284, 9.751, -16.474], [-7.587, 6.478, -16.422], [-0.583, 6.425, -16.397], [-2.898, 3.161, -16.36], [-0.586, 1.561, -16.409], [1.694, 4.786, -16.402], [-5.23, 4.818, -16.304], [-2.933, 8.085, -16.179], [-2.951, 10.586, -15.184], [-5.326, 7.317, -15.136], [-5.208, 12.17, -15.126], [1.702, 7.274, -15.076], [-2.889, 5.602, -15.083], [-0.56, 8.877, -15.065], [-0.593, 3.996, -14.985], [-7.539, 8.89, -14.964], [-4.897, 9.577, -13.711], [-7.244, 6.125, -13.625], [-3.186, 3.404, -13.583], [-0.608, 1.378, -13.595], [1.839, 4.896, -13.582], [-0.975, 6.638, -13.527], [-3.87, 6.976, -12.97], [-2.228, 9.285, -12.981], [1.482, 7.447, -12.337], [-0.623, 3.961, -12.192], [-7.18, 8.697, -12.194], [-4.868, 11.961, -12.058], [-5.232, 4.765, -11.951], [-2.264, 7.6, -10.71], [-4.791, 6.387, -9.628], [-7.001, 8.158, -9.365], [4.482, 6.643, -9.351], [-2.357, 1.834, -9.179], [0.031, 6.75, -9.211], [-4.552, 5.048, -7.068], [-4.711, 11.491, -7.02], [0.01, 4.966, -6.992], [-2.282, 10.278, -6.515], [-6.999, 9.762, -7.021], [-2.278, 3.305, -6.871], [-2.32, 8.201, -4.639], [-6.959, 8.201, -4.639], [-2.32, 1.64, -4.639], [-4.639, 6.561, -4.639], [-9.278, 6.561, -4.639], [0.0, 6.561, -4.639], [-4.639, 4.92, -2.32], [-4.639, 11.481, -2.32], [0.0, 4.92, -2.32], [-2.32, 9.841, -2.32], [-6.959, 9.841, -2.32], [-2.32, 3.28, -2.32], [-2.32, 8.201, 0.0], [-6.959, 8.201, 0.0], [-2.32, 1.64, 0.0], [-4.639, 6.561, 0.0], [-9.278, 6.561, 0.0], [0.0, 6.561, 0.0], [-4.639, 4.92, 2.32], [-4.639, 11.481, 2.32], [0.0, 4.92, 2.32], [-2.32, 9.841, 2.32], [-6.959, 9.841, 2.32], [-2.32, 3.28, 2.32], [-2.32, 8.201, 4.639], [-6.959, 8.201, 4.639], [-2.32, 1.64, 4.639], [-4.639, 6.561, 4.639], [-9.278, 6.561, 4.639], [0.0, 6.561, 4.639], [-4.648, 4.856, 6.884], [-4.622, 11.495, 6.929], [-0.004, 4.963, 6.98], [-2.342, 9.792, 7.025], [-6.967, 9.906, 6.91], [-2.293, 3.267, 6.978], [0.062, 0.109, 9.188], [-4.608, 6.499, 9.186], [-6.886, 8.233, 9.174], [0.02, 6.552, 9.372], [-2.298, 1.682, 9.33], [-2.319, 8.155, 9.337], [-2.308, 3.807, 11.228], [2.323, 3.552, 11.276], [-4.496, 11.46, 11.38], [-4.902, 4.811, 11.43], [0.074, 5.1, 11.789], [-3.022, 8.998, 12.051], [-4.52, 6.801, 13.39], [-7.027, 8.391, 13.698], [-3.901, 12.172, 14.06], [-3.655, 3.523, 14.793], [-3.297, 8.666, 14.905], [-0.989, 1.667, 14.893], [-1.022, 6.782, 14.894], [-5.667, 10.19, 15.11], [-5.935, 5.015, 15.112], [1.255, 5.096, 15.128], [-5.646, 7.554, 16.28], [1.227, 2.667, 16.334], [-1.23, 4.264, 16.337], [1.261, 7.63, 16.365], [-3.494, 5.987, 16.362], [3.477, 5.934, 16.439], [-3.418, 10.775, 16.465], [-1.098, 9.188, 16.447], [-8.017, 6.752, 17.762], [-5.773, 10.01, 17.803], [1.187, 5.108, 17.798], [-3.417, 8.386, 17.803], [-5.764, 5.117, 17.813], [-1.083, 1.832, 17.862], [-1.068, 6.731, 17.86], [-3.431, 3.453, 17.897], [1.23, 7.564, 19.214], [-1.103, 4.279, 19.196], [-1.107, 9.194, 19.205], [-3.409, 5.928, 19.122], [-3.445, 10.839, 19.234], [-5.734, 7.582, 19.2], [3.545, 5.95, 19.213], [1.197, 2.634, 19.202], [1.21, 5.105, 20.593], [-1.104, 1.832, 20.622], [-1.107, 6.736, 20.622], [-3.418, 3.471, 20.625], [-3.417, 8.365, 20.599], [-5.723, 5.111, 20.594], [-5.752, 10.023, 20.594], [-8.049, 6.75, 20.58], [1.222, 7.552, 22.001], [-1.092, 4.284, 22.021], [-1.1, 9.2, 22.027], [-3.412, 5.921, 22.023], [-3.425, 10.842, 21.974], [-5.745, 7.57, 21.99], [3.529, 5.911, 21.997], [1.224, 2.663, 21.997], [1.215, 5.105, 23.404], [-1.091, 1.817, 23.404], [-1.11, 6.754, 23.442], [-3.438, 3.468, 23.452], [-3.397, 8.365, 23.409], [-5.717, 5.089, 23.39], [-5.744, 10.02, 23.401], [-8.068, 6.756, 23.382]]}}, {"contact_face": "(001)", "contact_strains_percent": [1.1, -4.7], "area_angstrom2": 91.3, "formula": "Al37Cd33Te35Ti47", "electron_barrier_eV": -0.03, "hole_barrier_eV": 1.27, "interface_energy_J_per_m2": 0.95, "rough_electron_barriers_at_the_semiconductors_upper_and_lower_faces_from_the_field_in_its_middle_eV": [0.2, -0.26], "k_mesh": [4, 2, 1], "largest_force_eV_per_angstrom": 0.068, "relaxation_settled": true, "thickest_mixed_layer_angstrom": 0.2, "contact_atoms": 84, "contact_atoms_over_3.6_angstrom_from_the_semiconductors": 60, "structure_from_the_learned_potential": {"lattice_angstrom": [[4.639, 6.561, 0.0], [-9.278, 6.561, 0.0], [0.429, 4.469, 40.623]], "species": ["Al", "Al", "Al", "Al", "Al", "Al", "Al", "Al", "Al", "Al", "Al", "Al", "Ti", "Ti", "Ti", "Ti", "Ti", "Ti", "Ti", "Ti", "Ti", "Ti", "Ti", "Te", "Te", "Te", "Te", "Cd", "Cd", "Cd", "Cd", "Te", "Cd", "Te", "Te", "Cd", "Te", "Te", "Te", "Cd", "Cd", "Cd", "Te", "Te", "Te", "Cd", "Cd", "Cd", "Te", "Te", "Te", "Cd", "Cd", "Cd", "Te", "Te", "Te", "Cd", "Cd", "Cd", "Te", "Te", "Te", "Cd", "Cd", "Cd", "Te", "Te", "Te", "Cd", "Cd", "Cd", "Te", "Te", "Te", "Cd", "Cd", "Cd", "Cd", "Te", "Cd", "Te", "Te", "Cd", "Cd", "Cd", "Cd", "Al", "Te", "Te", "Te", "Te", "Ti", "Ti", "Ti", "Ti", "Ti", "Ti", "Ti", "Ti", "Ti", "Ti", "Ti", "Ti", "Al", "Al", "Al", "Al", "Al", "Al", "Al", "Al", "Al", "Al", "Al", "Al", "Ti", "Ti", "Ti", "Ti", "Ti", "Ti", "Ti", "Ti", "Ti", "Ti", "Ti", "Ti", "Al", "Al", "Al", "Al", "Al", "Al", "Al", "Al", "Al", "Al", "Al", "Al", "Ti", "Ti", "Ti", "Ti", "Ti", "Ti", "Ti", "Ti", "Ti", "Ti", "Ti", "Ti"], "cartesian_positions_angstrom": [[0.846, 7.677, -16.12], [-1.48, 4.416, -16.097], [1.202, 4.981, -16.095], [-1.09, 1.676, -16.084], [-4.953, 9.348, -16.066], [-1.837, 7.101, -16.076], [-4.167, 3.855, -16.052], [-7.717, 8.823, -16.05], [-5.373, 12.1, -16.035], [-2.19, 9.851, -16.027], [-4.528, 6.557, -16.021], [-7.274, 6.049, -15.999], [-2.614, 2.726, -14.171], [-3.405, 8.262, -14.108], [-6.169, 7.726, -14.11], [-6.5, 10.445, -14.085], [-3.757, 10.994, -14.048], [0.062, 3.553, -13.975], [0.34, 0.673, -13.973], [-0.658, 8.471, -13.962], [-5.635, 4.879, -13.955], [2.146, 6.519, -13.951], [-2.791, 5.542, -13.87], [-0.296, 6.004, -12.47], [-4.632, 6.869, -12.057], [-3.99, 3.518, -11.998], [-5.325, 11.94, -11.944], [-7.55, 8.98, -11.777], [-1.255, 2.021, -11.762], [-2.487, 9.693, -11.747], [-0.027, 6.641, -9.597], [-2.242, 8.414, -9.234], [-4.696, 12.94, -9.066], [2.375, 8.103, -9.168], [-7.122, 8.153, -9.127], [-4.598, 6.885, -9.073], [-4.558, 4.979, -7.011], [-4.661, 11.312, -6.846], [-0.049, 5.073, -7.132], [-2.206, 9.913, -6.843], [-7.126, 9.897, -6.877], [-2.246, 3.319, -6.912], [-2.32, 8.201, -4.639], [-6.959, 8.201, -4.639], [-2.32, 1.64, -4.639], [-4.639, 6.561, -4.639], [-9.278, 6.561, -4.639], [0.0, 6.561, -4.639], [-4.639, 4.92, -2.32], [-4.639, 11.481, -2.32], [0.0, 4.92, -2.32], [-2.32, 9.841, -2.32], [-6.959, 9.841, -2.32], [-2.32, 3.28, -2.32], [-2.32, 8.201, 0.0], [-6.959, 8.201, 0.0], [-2.32, 1.64, 0.0], [-4.639, 6.561, 0.0], [-9.278, 6.561, 0.0], [0.0, 6.561, 0.0], [-4.639, 4.92, 2.32], [-4.639, 11.481, 2.32], [0.0, 4.92, 2.32], [-2.32, 9.841, 2.32], [-6.959, 9.841, 2.32], [-2.32, 3.28, 2.32], [-2.32, 8.201, 4.639], [-6.959, 8.201, 4.639], [-2.32, 1.64, 4.639], [-4.639, 6.561, 4.639], [-9.278, 6.561, 4.639], [0.0, 6.561, 4.639], [-4.62, 4.868, 6.889], [-4.733, 11.528, 6.996], [0.029, 4.912, 7.022], [-2.393, 9.964, 6.861], [-6.941, 9.773, 7.035], [-2.302, 3.322, 6.869], [-0.007, 0.308, 9.098], [-6.632, 7.739, 9.017], [-0.157, 6.782, 9.124], [2.206, 8.31, 9.235], [-2.448, 8.383, 9.196], [-4.073, 5.963, 9.42], [-6.316, 7.834, 11.79], [-2.873, 2.771, 11.866], [-3.433, 8.54, 11.874], [-3.414, 5.57, 12.001], [-6.243, 4.741, 12.118], [-0.57, 6.221, 12.132], [2.45, 4.16, 12.144], [-0.062, 0.684, 12.196], [-4.888, 6.704, 14.108], [-1.843, 4.499, 14.146], [1.27, 2.356, 14.147], [-4.482, 3.928, 14.161], [-7.619, 6.149, 14.163], [-5.284, 9.436, 14.172], [-2.22, 7.233, 14.211], [0.874, 5.061, 14.213], [3.588, 5.599, 14.227], [0.494, 7.779, 14.242], [-1.462, 1.781, 14.284], [-2.594, 9.955, 14.292], [-6.45, 7.785, 16.211], [-3.372, 5.596, 16.229], [-0.277, 3.42, 16.237], [-6.058, 5.062, 16.23], [-3.768, 8.32, 16.242], [2.434, 3.947, 16.241], [0.13, 0.687, 16.242], [-4.141, 11.072, 16.247], [-0.675, 6.141, 16.25], [-1.037, 8.875, 16.257], [-2.987, 2.88, 16.26], [2.042, 6.691, 16.262], [0.497, 7.781, 18.33], [-1.818, 4.506, 18.337], [-4.526, 3.965, 18.328], [-2.598, 9.974, 18.308], [-2.214, 7.232, 18.327], [-4.919, 6.695, 18.327], [-7.617, 6.153, 18.321], [3.596, 5.592, 18.322], [-5.305, 9.42, 18.325], [1.28, 2.317, 18.328], [-1.423, 1.77, 18.32], [0.887, 5.043, 18.323], [2.056, 6.683, 20.407], [-0.261, 3.407, 20.407], [-2.97, 2.856, 20.39], [-1.053, 8.877, 20.388], [-0.656, 6.144, 20.406], [-3.367, 5.604, 20.395], [-6.086, 5.059, 20.394], [-4.146, 11.068, 20.406], [-3.757, 8.336, 20.403], [-6.462, 7.791, 20.412], [0.117, 0.675, 20.412], [2.438, 3.958, 20.419], [0.506, 7.802, 22.462], [-1.831, 4.49, 22.459], [-4.532, 3.955, 22.432], [-2.584, 9.982, 22.463], [-2.209, 7.24, 22.486], [-4.92, 6.673, 22.471], [-7.63, 6.15, 22.5], [3.585, 5.583, 22.52], [-5.282, 9.413, 22.516], [1.288, 2.331, 22.512], [-1.417, 1.764, 22.483], [0.876, 5.058, 22.503]]}, "structure_relaxed_in_r2scan": {"lattice_angstrom": [[4.639, 6.561, 0.0], [-9.278, 6.561, 0.0], [0.427, 4.475, 40.588]], "species": ["Al", "Al", "Al", "Al", "Al", "Al", "Al", "Al", "Al", "Al", "Al", "Al", "Ti", "Ti", "Ti", "Ti", "Ti", "Ti", "Ti", "Ti", "Ti", "Ti", "Ti", "Te", "Te", "Te", "Te", "Cd", "Cd", "Cd", "Cd", "Te", "Cd", "Te", "Te", "Cd", "Te", "Te", "Te", "Cd", "Cd", "Cd", "Te", "Te", "Te", "Cd", "Cd", "Cd", "Te", "Te", "Te", "Cd", "Cd", "Cd", "Te", "Te", "Te", "Cd", "Cd", "Cd", "Te", "Te", "Te", "Cd", "Cd", "Cd", "Te", "Te", "Te", "Cd", "Cd", "Cd", "Te", "Te", "Te", "Cd", "Cd", "Cd", "Cd", "Te", "Cd", "Te", "Te", "Cd", "Cd", "Cd", "Cd", "Al", "Te", "Te", "Te", "Te", "Ti", "Ti", "Ti", "Ti", "Ti", "Ti", "Ti", "Ti", "Ti", "Ti", "Ti", "Ti", "Al", "Al", "Al", "Al", "Al", "Al", "Al", "Al", "Al", "Al", "Al", "Al", "Ti", "Ti", "Ti", "Ti", "Ti", "Ti", "Ti", "Ti", "Ti", "Ti", "Ti", "Ti", "Al", "Al", "Al", "Al", "Al", "Al", "Al", "Al", "Al", "Al", "Al", "Al", "Ti", "Ti", "Ti", "Ti", "Ti", "Ti", "Ti", "Ti", "Ti", "Ti", "Ti", "Ti"], "cartesian_positions_angstrom": [[0.856, 7.676, -16.126], [-1.483, 4.4, -16.098], [1.193, 4.983, -16.084], [-1.101, 1.682, -16.065], [-4.95, 9.343, -16.023], [-1.816, 7.088, -16.085], [-4.161, 3.832, -16.057], [-7.716, 8.824, -16.025], [-5.38, 12.106, -16.014], [-2.178, 9.832, -16.006], [-4.512, 6.534, -16.008], [-7.27, 6.043, -15.97], [-2.641, 2.74, -14.153], [-3.383, 8.199, -14.133], [-6.15, 7.705, -14.129], [-6.511, 10.461, -14.089], [-3.759, 11.001, -14.07], [0.032, 3.546, -13.974], [0.334, 0.682, -13.978], [-0.631, 8.424, -13.958], [-5.611, 4.861, -13.983], [2.14, 6.535, -13.96], [-2.725, 5.536, -13.869], [-0.258, 5.971, -12.432], [-4.623, 6.839, -12.065], [-4.045, 3.495, -11.979], [-5.265, 11.948, -11.916], [-7.556, 8.929, -11.813], [-1.248, 2.015, -11.78], [-2.523, 9.719, -11.786], [-0.052, 6.646, -9.601], [-2.255, 8.448, -9.239], [-4.723, 12.952, -9.072], [2.352, 8.115, -9.165], [-7.132, 8.156, -9.131], [-4.602, 6.913, -9.103], [-4.56, 4.998, -7.013], [-4.667, 11.321, -6.837], [-0.053, 5.076, -7.113], [-2.205, 9.921, -6.855], [-7.135, 9.898, -6.894], [-2.252, 3.317, -6.932], [-2.32, 8.201, -4.639], [-6.959, 8.201, -4.639], [-2.32, 1.64, -4.639], [-4.639, 6.561, -4.639], [-9.278, 6.561, -4.639], [0.0, 6.561, -4.639], [-4.639, 4.92, -2.32], [-4.639, 11.481, -2.32], [0.0, 4.92, -2.32], [-2.32, 9.841, -2.32], [-6.959, 9.841, -2.32], [-2.32, 3.28, -2.32], [-2.32, 8.201, 0.0], [-6.959, 8.201, 0.0], [-2.32, 1.64, 0.0], [-4.639, 6.561, 0.0], [-9.278, 6.561, 0.0], [0.0, 6.561, 0.0], [-4.639, 4.92, 2.32], [-4.639, 11.481, 2.32], [0.0, 4.92, 2.32], [-2.32, 9.841, 2.32], [-6.959, 9.841, 2.32], [-2.32, 3.28, 2.32], [-2.32, 8.201, 4.639], [-6.959, 8.201, 4.639], [-2.32, 1.64, 4.639], [-4.639, 6.561, 4.639], [-9.278, 6.561, 4.639], [0.0, 6.561, 4.639], [-4.61, 4.897, 6.893], [-4.738, 11.538, 6.99], [0.023, 4.92, 7.024], [-2.381, 9.985, 6.865], [-6.944, 9.773, 7.068], [-2.314, 3.326, 6.885], [-0.009, 0.344, 9.108], [-6.641, 7.755, 9.027], [-0.183, 6.805, 9.14], [2.197, 8.32, 9.249], [-2.448, 8.433, 9.188], [-4.03, 5.98, 9.459], [-6.363, 7.837, 11.84], [-2.819, 2.765, 11.903], [-3.449, 8.49, 11.911], [-3.431, 5.537, 12.02], [-6.23, 4.719, 12.113], [-0.571, 6.213, 12.129], [2.449, 4.179, 12.153], [-0.054, 0.659, 12.208], [-4.887, 6.684, 14.132], [-1.852, 4.488, 14.177], [1.275, 2.342, 14.164], [-4.501, 3.933, 14.179], [-7.608, 6.142, 14.185], [-5.286, 9.432, 14.185], [-2.208, 7.217, 14.222], [0.856, 5.059, 14.242], [3.599, 5.594, 14.268], [0.507, 7.782, 14.281], [-1.442, 1.773, 14.322], [-2.595, 9.953, 14.319], [-6.445, 7.776, 16.203], [-3.377, 5.591, 16.238], [-0.275, 3.418, 16.224], [-6.054, 5.056, 16.231], [-3.766, 8.312, 16.23], [2.432, 3.941, 16.224], [0.146, 0.679, 16.232], [-4.135, 11.062, 16.232], [-0.677, 6.136, 16.247], [-1.039, 8.871, 16.248], [-2.992, 2.882, 16.257], [2.04, 6.686, 16.239], [0.505, 7.778, 18.289], [-1.813, 4.498, 18.326], [-4.524, 3.96, 18.325], [-2.602, 9.973, 18.273], [-2.214, 7.236, 18.305], [-4.921, 6.698, 18.313], [-7.621, 6.154, 18.289], [3.598, 5.589, 18.26], [-5.307, 9.421, 18.288], [1.286, 2.316, 18.296], [-1.415, 1.764, 18.273], [0.896, 5.034, 18.278], [2.067, 6.671, 20.39], [-0.246, 3.396, 20.399], [-2.953, 2.838, 20.376], [-1.051, 8.87, 20.368], [-0.64, 6.137, 20.379], [-3.362, 5.604, 20.372], [-6.1, 5.063, 20.378], [-4.158, 11.076, 20.396], [-3.766, 8.345, 20.387], [-6.475, 7.8, 20.4], [0.113, 0.673, 20.405], [2.441, 3.958, 20.409], [0.503, 7.798, 22.454], [-1.825, 4.496, 22.437], [-4.524, 3.95, 22.383], [-2.574, 9.98, 22.45], [-2.207, 7.239, 22.458], [-4.92, 6.67, 22.443], [-7.631, 6.152, 22.515], [3.586, 5.584, 22.557], [-5.282, 9.414, 22.534], [1.286, 2.33, 22.555], [-1.422, 1.76, 22.504], [0.886, 5.061, 22.519]]}}, {"contact_face": "(001)", "contact_strains_percent": [1.1, -4.7], "area_angstrom2": 91.3, "formula": "Al36Cd35Te40Ti48", "electron_barrier_eV": 0.31, "hole_barrier_eV": 0.94, "interface_energy_J_per_m2": 0.82, "rough_electron_barriers_at_the_semiconductors_upper_and_lower_faces_from_the_field_in_its_middle_eV": [0.23, 0.38], "k_mesh": [4, 2, 1], "largest_force_eV_per_angstrom": 0.099, "relaxation_settled": true, "thickest_mixed_layer_angstrom": 0.0, "contact_atoms": 84, "contact_atoms_over_3.6_angstrom_from_the_semiconductors": 60, "structure_from_the_learned_potential": {"lattice_angstrom": [[4.639, 6.561, 0.0], [-9.278, 6.561, 0.0], [-0.358, 0.243, 43.151]], "species": ["Al", "Al", "Al", "Al", "Al", "Al", "Al", "Al", "Al", "Al", "Al", "Al", "Ti", "Ti", "Ti", "Ti", "Ti", "Ti", "Ti", "Ti", "Ti", "Ti", "Ti", "Ti", "Te", "Te", "Te", "Te", "Te", "Cd", "Cd", "Cd", "Te", "Te", "Cd", "Cd", "Cd", "Cd", "Te", "Te", "Te", "Cd", "Cd", "Te", "Te", "Te", "Cd", "Cd", "Cd", "Te", "Te", "Te", "Cd", "Cd", "Cd", "Te", "Te", "Te", "Cd", "Cd", "Cd", "Te", "Te", "Te", "Cd", "Cd", "Cd", "Te", "Te", "Te", "Cd", "Cd", "Cd", "Te", "Te", "Te", "Cd", "Cd", "Cd", "Te", "Te", "Te", "Cd", "Cd", "Cd", "Cd", "Cd", "Te", "Te", "Te", "Cd", "Cd", "Cd", "Te", "Te", "Te", "Te", "Te", "Te", "Ti", "Ti", "Ti", "Ti", "Ti", "Ti", "Ti", "Ti", "Ti", "Ti", "Ti", "Ti", "Al", "Al", "Al", "Al", "Al", "Al", "Al", "Al", "Al", "Al", "Al", "Al", "Ti", "Ti", "Ti", "Ti", "Ti", "Ti", "Ti", "Ti", "Ti", "Ti", "Ti", "Ti", "Al", "Al", "Al", "Al", "Al", "Al", "Al", "Al", "Al", "Al", "Al", "Al", "Ti", "Ti", "Ti", "Ti", "Ti", "Ti", "Ti", "Ti", "Ti", "Ti", "Ti", "Ti"], "cartesian_positions_angstrom": [[-2.48, 8.449, -18.144], [-1.692, 4.648, -18.139], [-5.54, 4.076, -18.138], [-0.127, 6.853, -18.139], [-4.034, 6.294, -18.131], [2.21, 5.24, -18.115], [-3.199, 2.446, -18.103], [-4.79, 10.124, -18.099], [0.639, 2.999, -18.1], [-7.898, 5.764, -18.092], [-6.344, 7.94, -18.088], [-0.888, 0.839, -18.051], [0.248, 4.965, -16.24], [-2.83, 10.287, -16.153], [-6.727, 9.931, -16.125], [-3.611, 4.391, -16.123], [-2.1, 6.554, -16.132], [-5.955, 5.957, -16.125], [-0.534, 8.712, -16.107], [-4.456, 8.185, -16.003], [-1.279, 2.786, -15.994], [-5.127, 12.042, -15.979], [1.792, 7.113, -15.972], [-8.184, 7.699, -15.894], [-3.003, 11.902, -14.04], [-3.515, 2.668, -14.027], [-2.392, 8.464, -14.018], [-0.814, 0.944, -13.902], [-6.246, 8.614, -13.825], [-1.113, 5.356, -13.798], [-4.247, 6.042, -13.782], [1.85, 4.931, -13.755], [0.068, 4.666, -11.344], [-4.765, 5.104, -11.214], [-2.552, 3.347, -11.205], [-5.912, 10.269, -11.126], [-2.912, 10.74, -11.035], [-4.594, 12.685, -9.655], [-2.314, 8.39, -9.363], [-7.029, 8.26, -9.354], [2.433, 7.97, -9.268], [-0.075, 6.64, -9.247], [-4.629, 6.846, -8.962], [-4.59, 4.893, -6.924], [-4.646, 11.497, -6.991], [-0.025, 4.935, -6.971], [-2.319, 9.867, -6.921], [-6.976, 9.834, -6.966], [-2.271, 3.215, -6.98], [-2.32, 8.201, -4.639], [-6.959, 8.201, -4.639], [-2.32, 1.64, -4.639], [-4.639, 6.561, -4.639], [-9.278, 6.561, -4.639], [0.0, 6.561, -4.639], [-4.639, 4.92, -2.32], [-4.639, 11.481, -2.32], [0.0, 4.92, -2.32], [-2.32, 9.841, -2.32], [-6.959, 9.841, -2.32], [-2.32, 3.28, -2.32], [-2.32, 8.201, 0.0], [-6.959, 8.201, 0.0], [-2.32, 1.64, 0.0], [-4.639, 6.561, 0.0], [-9.278, 6.561, 0.0], [0.0, 6.561, 0.0], [-4.639, 4.92, 2.32], [-4.639, 11.481, 2.32], [0.0, 4.92, 2.32], [-2.32, 9.841, 2.32], [-6.959, 9.841, 2.32], [-2.32, 3.28, 2.32], [-2.32, 8.201, 4.639], [-6.959, 8.201, 4.639], [-2.32, 1.64, 4.639], [-4.639, 6.561, 4.639], [-9.278, 6.561, 4.639], [0.0, 6.561, 4.639], [-4.599, 5.019, 7.074], [-4.664, 11.384, 6.876], [-0.066, 4.909, 6.93], [-2.247, 9.915, 6.923], [-7.048, 9.791, 6.996], [-2.365, 3.214, 6.971], [-0.002, 0.348, 8.702], [-4.757, 7.001, 9.106], [2.101, 7.949, 9.174], [-2.373, 8.462, 9.415], [-7.11, 8.42, 9.456], [-0.537, 6.261, 9.467], [-1.563, 3.84, 10.376], [-2.495, 9.187, 12.181], [-5.442, 10.184, 12.603], [-8.094, 6.222, 12.644], [-4.407, 6.486, 12.634], [-0.51, 6.73, 12.659], [-3.432, 2.995, 12.694], [0.253, 3.218, 12.76], [-3.207, 10.654, 14.611], [-0.867, 9.021, 14.613], [-4.738, 8.458, 14.626], [-2.421, 6.832, 14.631], [3.756, 5.694, 14.647], [1.43, 7.361, 14.662], [-6.291, 6.279, 14.68], [0.639, 1.322, 14.718], [-3.98, 4.681, 14.725], [2.196, 3.514, 14.726], [-1.665, 2.976, 14.752], [-0.1, 5.133, 14.76], [-2.806, 8.739, 16.701], [-5.921, 4.353, 16.712], [-5.124, 10.357, 16.717], [-0.504, 7.103, 16.721], [-1.282, 1.048, 16.731], [-8.232, 5.978, 16.724], [1.834, 5.445, 16.732], [-3.607, 2.715, 16.731], [-6.671, 8.168, 16.735], [-4.361, 6.562, 16.731], [-2.056, 4.92, 16.745], [0.278, 3.24, 16.771], [-4.742, 8.451, 18.812], [-2.43, 6.822, 18.815], [-0.111, 5.175, 18.805], [2.218, 3.525, 18.808], [-6.296, 6.262, 18.807], [-3.981, 4.631, 18.806], [-1.661, 2.982, 18.808], [0.664, 1.333, 18.813], [-3.2, 10.635, 18.806], [-0.885, 9.002, 18.812], [1.434, 7.358, 18.809], [3.76, 5.708, 18.81], [-5.138, 10.365, 20.888], [-2.821, 8.728, 20.887], [-0.493, 7.081, 20.886], [1.825, 5.442, 20.884], [-6.686, 8.177, 20.884], [-4.371, 6.535, 20.887], [-2.04, 4.896, 20.884], [0.278, 3.262, 20.882], [-8.227, 5.985, 20.887], [-5.915, 4.351, 20.89], [-3.587, 2.712, 20.881], [-1.266, 1.07, 20.876], [-4.765, 8.447, 22.947], [-2.442, 6.811, 22.946], [-0.102, 5.175, 22.97], [2.215, 3.53, 22.972], [-6.312, 6.266, 22.973], [-3.972, 4.61, 22.954], [-1.641, 2.973, 22.958], [0.661, 1.347, 22.951], [-3.214, 10.63, 22.975], [-0.872, 8.986, 22.951], [1.459, 7.362, 22.948], [3.761, 5.731, 22.963]]}, "structure_relaxed_in_r2scan": {"lattice_angstrom": [[4.639, 6.561, 0.0], [-9.278, 6.561, 0.0], [-0.359, 0.254, 43.104]], "species": ["Al", "Al", "Al", "Al", "Al", "Al", "Al", "Al", "Al", "Al", "Al", "Al", "Ti", "Ti", "Ti", "Ti", "Ti", "Ti", "Ti", "Ti", "Ti", "Ti", "Ti", "Ti", "Te", "Te", "Te", "Te", "Te", "Cd", "Cd", "Cd", "Te", "Te", "Cd", "Cd", "Cd", "Cd", "Te", "Te", "Te", "Cd", "Cd", "Te", "Te", "Te", "Cd", "Cd", "Cd", "Te", "Te", "Te", "Cd", "Cd", "Cd", "Te", "Te", "Te", "Cd", "Cd", "Cd", "Te", "Te", "Te", "Cd", "Cd", "Cd", "Te", "Te", "Te", "Cd", "Cd", "Cd", "Te", "Te", "Te", "Cd", "Cd", "Cd", "Te", "Te", "Te", "Cd", "Cd", "Cd", "Cd", "Cd", "Te", "Te", "Te", "Cd", "Cd", "Cd", "Te", "Te", "Te", "Te", "Te", "Te", "Ti", "Ti", "Ti", "Ti", "Ti", "Ti", "Ti", "Ti", "Ti", "Ti", "Ti", "Ti", "Al", "Al", "Al", "Al", "Al", "Al", "Al", "Al", "Al", "Al", "Al", "Al", "Ti", "Ti", "Ti", "Ti", "Ti", "Ti", "Ti", "Ti", "Ti", "Ti", "Ti", "Ti", "Al", "Al", "Al", "Al", "Al", "Al", "Al", "Al", "Al", "Al", "Al", "Al", "Ti", "Ti", "Ti", "Ti", "Ti", "Ti", "Ti", "Ti", "Ti", "Ti", "Ti", "Ti"], "cartesian_positions_angstrom": [[-2.474, 8.442, -18.128], [-1.699, 4.64, -18.121], [-5.536, 4.059, -18.103], [-0.129, 6.856, -18.124], [-4.032, 6.29, -18.118], [2.229, 5.229, -18.114], [-3.203, 2.439, -18.094], [-4.783, 10.104, -18.09], [0.633, 2.991, -18.1], [-7.896, 5.742, -18.089], [-6.345, 7.925, -18.096], [-0.883, 0.83, -18.067], [0.262, 4.959, -16.288], [-2.828, 10.254, -16.15], [-6.725, 9.899, -16.165], [-3.592, 4.377, -16.129], [-2.112, 6.572, -16.141], [-5.974, 5.965, -16.152], [-0.498, 8.69, -16.086], [-4.489, 8.161, -15.993], [-1.278, 2.775, -16.022], [-5.107, 12.045, -16.022], [1.805, 7.098, -16.004], [-8.203, 7.708, -15.963], [-3.012, 11.87, -14.048], [-3.477, 2.682, -14.0], [-2.38, 8.416, -13.991], [-0.822, 0.896, -13.89], [-6.26, 8.597, -13.816], [-1.088, 5.388, -13.836], [-4.253, 6.001, -13.803], [1.89, 4.923, -13.81], [0.034, 4.697, -11.354], [-4.767, 5.073, -11.208], [-2.528, 3.36, -11.172], [-5.974, 10.377, -11.233], [-2.95, 10.837, -11.006], [-4.499, 12.758, -9.573], [-2.335, 8.41, -9.373], [-7.014, 8.318, -9.367], [2.427, 7.951, -9.247], [-0.104, 6.658, -9.269], [-4.646, 6.852, -8.992], [-4.594, 4.905, -6.926], [-4.651, 11.492, -6.951], [-0.033, 4.947, -6.972], [-2.324, 9.868, -6.939], [-6.982, 9.841, -6.976], [-2.279, 3.218, -6.997], [-2.32, 8.201, -4.639], [-6.959, 8.201, -4.639], [-2.32, 1.64, -4.639], [-4.639, 6.561, -4.639], [-9.278, 6.561, -4.639], [0.0, 6.561, -4.639], [-4.639, 4.92, -2.32], [-4.639, 11.481, -2.32], [0.0, 4.92, -2.32], [-2.32, 9.841, -2.32], [-6.959, 9.841, -2.32], [-2.32, 3.28, -2.32], [-2.32, 8.201, 0.0], [-6.959, 8.201, 0.0], [-2.32, 1.64, 0.0], [-4.639, 6.561, 0.0], [-9.278, 6.561, 0.0], [0.0, 6.561, 0.0], [-4.639, 4.92, 2.32], [-4.639, 11.481, 2.32], [0.0, 4.92, 2.32], [-2.32, 9.841, 2.32], [-6.959, 9.841, 2.32], [-2.32, 3.28, 2.32], [-2.32, 8.201, 4.639], [-6.959, 8.201, 4.639], [-2.32, 1.64, 4.639], [-4.639, 6.561, 4.639], [-9.278, 6.561, 4.639], [0.0, 6.561, 4.639], [-4.585, 4.993, 7.047], [-4.659, 11.391, 6.886], [-0.061, 4.897, 6.884], [-2.247, 9.903, 6.941], [-7.049, 9.802, 6.996], [-2.333, 3.185, 6.999], [-0.002, 0.359, 8.713], [-4.739, 7.051, 8.988], [2.103, 7.941, 9.2], [-2.368, 8.483, 9.449], [-7.092, 8.422, 9.453], [-0.56, 6.232, 9.445], [-1.584, 3.866, 10.4], [-2.512, 9.149, 12.288], [-5.453, 10.198, 12.623], [-8.117, 6.229, 12.661], [-4.404, 6.481, 12.646], [-0.481, 6.732, 12.671], [-3.413, 2.973, 12.716], [0.265, 3.203, 12.779], [-3.204, 10.638, 14.712], [-0.879, 9.023, 14.727], [-4.714, 8.457, 14.663], [-2.41, 6.852, 14.657], [3.751, 5.701, 14.7], [1.452, 7.352, 14.714], [-6.308, 6.249, 14.706], [0.624, 1.317, 14.767], [-4.009, 4.665, 14.752], [2.2, 3.522, 14.77], [-1.664, 2.96, 14.793], [-0.078, 5.136, 14.78], [-2.811, 8.728, 16.733], [-5.924, 4.357, 16.742], [-5.124, 10.35, 16.739], [-0.5, 7.095, 16.736], [-1.282, 1.047, 16.758], [-8.23, 5.981, 16.747], [1.84, 5.446, 16.75], [-3.6, 2.716, 16.748], [-6.663, 8.16, 16.732], [-4.361, 6.56, 16.732], [-2.058, 4.922, 16.73], [0.281, 3.238, 16.776], [-4.744, 8.443, 18.804], [-2.429, 6.814, 18.796], [-0.112, 5.172, 18.77], [2.214, 3.523, 18.78], [-6.295, 6.265, 18.789], [-3.982, 4.636, 18.776], [-1.663, 2.992, 18.784], [0.666, 1.334, 18.803], [-3.2, 10.635, 18.794], [-0.888, 9.003, 18.794], [1.439, 7.357, 18.807], [3.758, 5.708, 18.808], [-5.136, 10.363, 20.878], [-2.817, 8.723, 20.875], [-0.494, 7.079, 20.873], [1.821, 5.44, 20.869], [-6.688, 8.177, 20.87], [-4.367, 6.53, 20.879], [-2.039, 4.899, 20.87], [0.278, 3.268, 20.87], [-8.221, 5.981, 20.876], [-5.912, 4.351, 20.877], [-3.591, 2.718, 20.868], [-1.267, 1.073, 20.866], [-4.763, 8.45, 22.921], [-2.442, 6.812, 22.95], [-0.101, 5.179, 22.988], [2.213, 3.53, 22.963], [-6.308, 6.257, 22.973], [-3.976, 4.616, 22.958], [-1.644, 2.982, 22.937], [0.658, 1.353, 22.92], [-3.209, 10.624, 22.968], [-0.875, 8.989, 22.941], [1.452, 7.365, 22.922], [3.764, 5.723, 22.944]]}}], "notes_on_the_results": {"notes": ["in cells 1, 2 and 4 the two interfaces together are rich in the semiconductor's anions, as the search could choose among a face's endings and add atoms; a real contact with fewer to draw on could have another barrier", "at electron barriers under 0.12 eV the Fermi level is inside r²SCAN's own conduction band, whose electrons may hold the barrier up", "the search could add or remove atoms at the chemical potentials given, as if from a reservoir, and the interface energy includes what that gained; had the two crystals been their only source, with pure elements left over, the same cells would give 1.35 J/m², or less if those elements reacted in turn", "the calculated gap is 0.2 to 0.4 eV narrower than the measured one"]}, "run_times": ["structure search with the learned potential PET-MAD, 7 runs (99 to 159 atoms): 676 to 1,291 s each on 16 vCPUs (AMD EPYC).", "r²SCAN relaxation in our DFT code, 4 runs (147 to 159 atoms): 178 to 303 s each on 16 vCPUs (AMD EPYC, Intel Xeon).", "r²SCAN single point in our DFT code (149 atoms): 1,246 s on 16 vCPUs (Intel Xeon).", "r²SCAN single point in our DFT code, 2 runs (147 to 152 atoms): 177 to 205 s each on 16 vCPUs (AMD EPYC, Intel Xeon).", "r²SCAN single point in our DFT code (159 atoms): 131 s on 60 vCPUs (Intel Xeon)."]}